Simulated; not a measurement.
{"formula": "KCo2SbCl8", "space_group": "R-3", "property": "orbital make-up of the electronic states", "method": {"name": "r²SCAN+U+rVV10 (U = 2.3 eV on Co), with Löwdin's projections of the states", "program": "our DFT code", "known_error": "In our tests on eleven compounds of Cr to Ni, VASP's U, which acts on other orbitals than our DFT code's, gave the d states 1 to 9 points more of the valence edge, in one made the lowest empty state another band's, and moved the d states' centre up by up to 0.4 eV and the anion's p down by up to 0.6 in the five where those were compared, while another choice of orbitals often changes a share by 10 to 60% of itself."}, "notes": ["Our DFT code projects the states on free atoms' orbitals, made orthogonal by Löwdin's method, and our own script averages over energy, so counts and shares are approximate.", "A shell's centre is the mean energy of the middle 80% of its filled states, over all its element's atoms, and its marks are the means around their 10% and 90% points. Its count includes its share of the bonds, so a formally empty shell has one too.", "Energies are from the valence-band top, and states are counted down to −12 eV, or −17 for K 3p, Sb 5s, Sb 5p and Cl 3p. A shell may have gaps between its marks, so its centre is a mean and needn't be a level. Weight in a distant band can pull a mark far out, and the centre too.", "The U lowers the filled states of the shell that it acts on and raises the empty ones, so these figures depend on its size.", "The shares of the highest filled and the lowest empty state are means over any states that are degenerate with them. Those within 0.3 eV can differ, since a flatter band nearby can outweigh that state.", "The rest of the states lies in shells that aren't named, such as most elements' outer s, or in no orbital, as between the atoms. Most metals' empty p shells aren't projected on, so their neighbours' counts and shares take in part of that weight.", "These states are calculated without spin–orbit coupling, which would split Sb 5p.", "The remaining notes are on the crystal's structure and ground state.", "In our tests on five chlorides and bromides, the gap in r²SCAN with a U was up to 1.5 eV too narrow.", "r²SCAN+U+rVV10 can choose the wrong magnetic order, or give one to a crystal that really has none."], "caution": "The crystal's structure or ground state is in some doubt; see the notes after the results.", "values": {"filled_shells": {"K 3p": {"electrons_per_atom": 6.0, "centre_eV": -12.31, "lower_mark_eV": -12.4, "upper_mark_eV": -12.3}, "Co 3d": {"electrons_per_atom": 7.2, "centre_eV": -3.17, "lower_mark_eV": -5.1, "upper_mark_eV": -0.7}, "Sb 5s": {"electrons_per_atom": 2.0, "centre_eV": -7.24, "lower_mark_eV": -11.8, "upper_mark_eV": -0.2}, "Sb 5p": {"electrons_per_atom": 1.9, "centre_eV": null, "lower_mark_eV": null, "upper_mark_eV": -2.5}, "Cl 3p": {"electrons_per_atom": 5.5, "centre_eV": -2.27, "lower_mark_eV": -4.5, "upper_mark_eV": -0.6}}, "shares_within_0.3_eV_of_the_valence_band_top_percent": {"Cl 3p": 73, "Co 3d": 18, "Sb 5s": 7, "the rest": 1}, "shares_within_0.3_eV_of_the_conduction_band_bottom_percent": {"Co 3d": 67, "Sb 5p": 14, "Cl 3p": 11, "the rest": 8}, "shares_of_the_highest_filled_state_percent": {"Cl 3p": 72, "Co 3d": 17, "Sb 5s": 10, "the rest": 1}, "shares_of_the_lowest_empty_state_percent": {"Co 3d": 65, "Sb 5p": 14, "Cl 3p": 11, "the rest": 10}}, "structure": {"cell": {"a": 6.327, "c": 26.987}, "sites": [["K", "3a", 0, 0, 0], ["Co", "6c", 0, 0, 0.2513], ["Sb", "3b", 0, 0, 0.5], ["Cl", "6c", 0, 0, 0.3327], ["Cl", "18f", 0.0003, 0.3142, 0.8903]], "relaxed_in": "r²SCAN+U+rVV10 (U = 2.3 eV on Co)", "starting_structure": "a calculated one from the Alexandria database"}, "ground_state": {"method": "r²SCAN+U+rVV10", "program": "our DFT code", "energy_above_hull_meV_per_atom": 91, "magnetic_order": "antiferromagnetic"}, "notes_on_the_results": {"notes": ["Part of Sb 5p lies far down, among the s bands, which pull its lower mark down to −14.9 eV, and can pull its centre too, which comes out at −5.52 eV, so neither is given as a value.", "The highest energy at which K 3p holds most of the states is −12.27 eV, and the next band begins 3.50 eV above that.", "The remaining notes are on the crystal's structure and ground state.", "The electrons with a U may settle in several states, and this is the lowest that a search found in this cell."]}, "run_times": {"this_property": ["Our DFT code, r²SCAN+U+rVV10 single point with density of states (12 atoms, 5×5×5 k-mesh, 11×11×11 k-mesh for the density of states, spin-polarised): 3.1 min on 16 vCPUs (Intel Xeon)."]}}